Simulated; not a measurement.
{"formula": "AgCuAsO4", "space_group": "I-4", "property": "magnetic ground state among collinear orders", "method": {"name": "r²SCAN", "program": "dft", "known_error": "On insulators without a U in our tests, it told rightly whether a magnet has a net moment or is an antiferromagnet in 124 of 135, missed measured ordered moments by 0.4 μB on average, and gave an order to 9 of 22 that really have none. Its competing phases and elements may have used one too. Put on one zero, their energies agreed within 0.13 meV per atom in nine of ten, but about one magnetic run in fifty ended in another state."}, "notes": ["The moments are spins alone, and a site's is that within a sphere whose radius is about 0.4 of its atom's shortest bond.", "r²SCAN binds monovalent Cu in oxides too weakly against divalent Cu and the metal, by about 0.1 eV for each Cu atom in our test against measurement. So it makes Cu₂O unstable against CuO and Cu, though the real one is stable."], "caution": "Some of these results are doubtful; see the notes after them.", "values": {"magnetic_order": "antiferromagnetic", "kind_of_order_is_decided_in_this_method": true, "net_moment_μB_per_formula_unit": 0.0, "site_moments_μB": {"Cu": [0.65, -0.65], "O": [0.05, -0.05]}, "list_of_orders": [{"order": "spins opposed in half of the Cu–Cu pairs at 4.97 Å, all at 5.67 Å and all at 5.89 Å", "energy_meV_per_magnetic_atom": -2.5}, {"order": "the ground state's order (spins opposed in half of the Cu–Cu pairs at 4.97 Å, all at 5.67 Å and none at 5.89 Å)", "energy_meV_per_magnetic_atom": -2.4}, {"order": "parallel spins", "energy_meV_per_magnetic_atom": 0}, {"order": "spins opposed in half of the Cu–Cu pairs at 4.97 Å, half at 5.67 Å and all at 5.89 Å", "energy_meV_per_magnetic_atom": 0.1}, {"order": "spins opposed in all of the Cu–Cu pairs at 4.97 Å, none at 5.67 Å and none at 5.89 Å", "energy_meV_per_magnetic_atom": 4.1}]}, "structure": {"cell": {"a": 5.667, "c": 5.89}, "sites": [["Ag", "2a", 0, 0, 0], ["Cu", "2b", 0, 0, 0.5], ["As", "2c", 0, 0.5, 0.25], ["O", "8g", 0.1448, 0.2978, 0.4112]], "relaxed_in": "r²SCAN", "starting_structure": "a calculated one from the Alexandria database"}, "ground_state": {"method": "r²SCAN", "program": "dft", "energy_above_hull_meV_per_atom": 38}, "notes_on_the_results": {"notes": ["By their coarse meshes of k-points, the list's energies can be several meV off.", "Spins are opposed in half of the Cu–Cu pairs at 4.97 Å and in all at 5.67 Å. The spins form alternating (110) layers, 4.0 Å apart.", "This is the lowest state found from seven collinear starts. The list's distances and energies, per Cu, are from rougher runs with fewer k-points, on the structure relaxed from parallel spins. With the full k-points, and relaxed only where that promised a gain, this state lies 2.4 meV per Cu below parallel spins. Relaxing this order promised next to no gain, so its structure is the one to which the parallel start relaxed. The list leaves out further states, from +2.0 up.", "Without a U, the gap in r²SCAN of a compound with moments on an open d shell can be several times too narrow."]}}